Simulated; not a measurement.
{"material": "amorphous SiO₂/largely crystalline HfO₂ with an oxide layer of 50% Ga and 50% Gd", "family": "dipole layers between amorphous silica and largely crystalline hafnia", "design": {"dopant": "Ga", "codopant": "Gd", "share": 50}, "added_cations_1e14_per_cm2": {"Ga": 3.63, "Gd": 3.63}, "method": "Learned potentials made this structure. NEP89 quenched the two films, and PET-MAD relaxed them, and then, with every mass set to 25 u, melted the middle of the stack at 5000 K, held it at 3200 K for 4.5 ps, cooled it to 1400 K in 9 ps and then to 100 K, and relaxed it. r²SCAN in VASP at 420 eV (PAW, Γ point, dipole correction) then relaxed it for up to 12 steps, towards 0.12 eV/Å. Atoms tagged 0 stayed where the potentials put them, and those tagged 2 moved as one body. A threshold shift is the vacuum step of a blank, which is the same stack with a layer of HfO₂, less this stack's. The learned potential is poor for open 4f shells, so it melted Y in place of Gd, and only the DFT relaxation tells the two apart. There Gd is trivalent, with its 4f electrons held in the core, so their levels are left out of the gap. Our DFT code has no PAW file of Eu, Gd or Yb with 4f in the core, so VASP calculated these cells. The undoped ones are our DFT code's.", "check_against_measurements": "This method missed its check: for six elements, differences between mean shifts were 0.32 V off, where 0.25 was allowed and predicting no change gives 0.44. That supports a large change's direction, and not its size. The other quantities are unchecked. No measured shift was compared for Ga. Measured with Gd alone, in other stacks: about −0.35 V from a cap of unknown dose, though +0.11 V without the gate's silicon overlayer (Caraveo-Frescas et al., Applied Physics Letters, 2012).", "limits": "There is no silicon channel, gate metal or fixed charge, and the layer was put at the interface by hand. The potentials have no explicit long-range electrostatics. PET-MAD's energies favour large dipoles more than r²SCAN's do, so it probably exaggerates differences between layers. The slab's free faces can set its gap. The melt's height is fixed by an assumed volume for each oxide, which the added thickness mostly repeats.", "note": "This is one small glass. Its step scatters from glass to glass by 0.6 to 1.2 V, depending on the layer, so only the mean of many is a prediction. A state's shares are of its weight inside VASP's PAW spheres, and another division would give other shares.", "zero_of_the_shifts": "The blank only adds HfO₂ to HfO₂, which should shift nothing, yet its vacuum step lies 0.26 ± 0.05 V from that of the stack with no layer, for an unknown cause. So the zero of these shifts is unsure by about that much, and those from the blank were mostly more negative than the measured ones. This layer's mean shift is negative from the blank and positive from the stack with no layer, so the calculation doesn't show which way it moves a threshold.", "threshold_shift_of_all_cells_V": {"mean": -0.247, "standard_error": 0.072, "cells": 127, "mean_from_the_stack_with_no_layer": 0.017}, "r2SCAN": {"vacuum_step_hafnia_less_silica_eV": -0.638, "slab_gap_eV": 4.423, "highest_filled_state_shares": {"O": 0.95, "Si": 0.0, "Hf": 0.04, "Ga": 0.0, "Gd": 0.0}, "lowest_empty_state_shares": {"O": 0.41, "Si": 0.05, "Hf": 0.15, "Ga": 0.27, "Gd": 0.12}, "threshold_shift_V": 0.091, "largest_force_left_eV_per_angstrom": 0.384, "dopants": {"Ga": {"effective_coordination_number": 4.08, "oxygen_bond_angstrom": 1.87, "share_of_its_oxygens_on_Si": 0.33, "share_of_its_oxygens_on_Hf": 0.42}, "Gd": {"effective_coordination_number": 5.1, "oxygen_bond_angstrom": 2.293, "share_of_its_oxygens_on_Si": 0.74, "share_of_its_oxygens_on_Hf": 0.16}}, "Si_O_Si_bridges": 42, "oxygens_on_one_Si": 12, "O_O_bonds": 0}, "structure_from_the_learned_potentials": {"cell_angstrom": [10.5, 10.5, 29.0], "elements": "O O Si Si O O O O O Si O O O Si Si Si O O Si O Si O O Si O Si O Si O O O O O O O Si Si O Si O Si Si Si O O O Si Si O Si O O O O Si O O Si O O O O O O Si O O O O O Si O Hf O O O O Hf Hf Hf O O O O O Hf O Hf O Hf O O O O Hf Hf O O Hf O O O Hf Hf Hf O O O O Hf O O Hf O O Hf Hf O O O O O O O O Hf O Hf O O O O Hf O O O Hf Hf O Hf O O Hf O O O Ga O O O Gd O O O O O O O Ga Gd Gd Ga Gd Ga", "tags": "01011100010100111110101100111011011000000010000101000001101110110101001122121222111121212111222212121112122211222112112212211112111212212221121211111111111111111111", "positions_angstrom": [[4.548, 9.423, 6.32], [9.873, 3.515, 9.387], [1.286, 8.733, 8.929], [0.282, 2.195, 9.868], [7.163, 0.453, 12.857], [3.964, 0.142, 10.59], [8.358, 1.677, 8.491], [8.595, 7.397, 7.784], [8.01, 4.345, 7.596], [3.788, 5.705, 10.068], [7.079, 8.586, 5.831], [9.963, 1.011, 10.544], [4.397, 6.359, 8.707], [4.321, 5.8, 7.211], [6.98, 9.298, 13.028], [8.496, 9.111, 15.638], [9.239, 9.052, 10.011], [5.059, 5.052, 10.879], [8.393, 6.667, 11.869], [0.946, 1.65, 8.473], [9.315, 7.636, 9.221], [2.76, 8.645, 8.242], [5.921, 1.477, 9.719], [6.113, 1.694, 13.309], [8.089, 6.135, 5.605], [7.242, 4.876, 6.251], [7.86, 8.17, 12.222], [4.277, 1.616, 9.869], [5.459, 9.046, 12.417], [6.336, 0.711, 5.349], [4.628, 0.965, 13.022], [2.569, 4.744, 9.638], [6.229, 2.314, 7.388], [4.969, 5.51, 13.427], [2.313, 2.394, 13.472], [0.662, 1.818, 6.862], [0.393, 9.435, 6.255], [3.767, 2.085, 8.322], [6.037, 2.273, 5.79], [2.039, 2.406, 6.286], [8.977, 3.139, 8.06], [6.831, 1.205, 8.389], [4.211, 10.133, 12.148], [0.237, 0.528, 5.956], [6.647, 10.227, 7.768], [4.456, 2.57, 5.65], [3.451, 2.866, 6.905], [10.296, 9.969, 10.934], [1.895, 8.942, 5.813], [2.469, 3.157, 12.02], [9.952, 2.892, 6.777], [6.951, 3.549, 5.279], [3.434, 4.455, 7.187], [9.718, 8.455, 5.661], [8.378, 7.651, 6.197], [3.665, 2.617, 11.025], [1.117, 2.925, 11.056], [3.227, 8.516, 6.668], [10.394, 9.804, 12.482], [2.276, 4.73, 12.39], [3.004, 9.348, 12.85], [3.613, 6.975, 6.34], [5.999, 1.947, 14.879], [2.982, 6.857, 10.939], [6.135, 9.835, 6.27], [8.737, 6.517, 10.235], [0.512, 7.299, 9.106], [9.914, 6.37, 12.422], [0.296, 9.447, 7.868], [5.799, 5.492, 6.645], [5.856, 4.775, 12.31], [1.262, 9.569, 10.28], [1.486, 0.077, 22.191], [5.321, 8.831, 21.712], [9.217, 7.17, 19.605], [0.118, 0.081, 23.664], [1.24, 7.049, 20.058], [9.323, 1.826, 23.292], [1.485, 7.077, 22.19], [9.323, 8.825, 23.294], [6.182, 3.143, 12.511], [8.195, 0.183, 16.203], [3.935, 3.536, 19.689], [7.218, 8.926, 14.6], [5.366, 7.08, 23.67], [7.65, 7.036, 18.351], [8.178, 0.076, 23.72], [5.079, 5.295, 19.572], [2.598, 1.827, 21.908], [10.372, 5.313, 19.527], [3.724, 5.406, 17.998], [6.562, 1.818, 18.115], [0.118, 7.08, 23.665], [8.178, 3.577, 23.719], [4.07, 8.826, 23.295], [6.734, 7.077, 22.196], [9.198, 3.611, 19.752], [0.071, 5.333, 21.707], [2.538, 0.006, 18.004], [7.846, 1.827, 21.908], [3.932, 7.053, 19.928], [9.168, 10.331, 19.496], [7.75, 3.557, 18.344], [1.486, 3.577, 22.191], [5.008, 8.847, 19.611], [8.177, 7.076, 23.721], [5.366, 0.079, 23.669], [7.847, 5.328, 21.907], [3.696, 8.686, 17.992], [5.07, 1.813, 19.528], [7.848, 8.826, 21.908], [5.366, 3.579, 23.671], [4.07, 5.326, 23.297], [0.197, 4.727, 14.877], [1.206, 3.581, 19.976], [4.071, 1.826, 23.297], [7.619, 0.054, 18.278], [6.469, 7.045, 20.045], [0.071, 8.831, 21.708], [5.32, 5.332, 21.713], [6.519, 5.311, 18.09], [0.118, 3.578, 23.663], [2.925, 3.578, 23.719], [2.519, 3.391, 16.093], [1.334, 1.791, 18.122], [10.459, 1.812, 19.556], [6.456, 3.58, 20.025], [6.735, 0.076, 22.197], [6.438, 0.114, 20.052], [9.093, 1.828, 17.994], [1.582, 7.423, 14.189], [2.926, 0.077, 23.719], [2.557, 7.043, 18.446], [0.071, 1.832, 21.706], [2.599, 8.827, 21.904], [1.184, 0.063, 20.041], [9.322, 5.327, 23.293], [6.734, 3.577, 22.196], [5.319, 1.832, 21.713], [2.523, 3.604, 18.155], [3.888, 1.823, 17.745], [2.925, 7.077, 23.718], [10.5, 8.828, 19.624], [2.598, 5.327, 21.906], [9.932, 8.991, 14.996], [7.334, 5.504, 12.193], [9.125, 1.792, 16.068], [3.908, 0.104, 19.632], [9.01, 5.348, 17.838], [6.443, 8.842, 18.21], [3.38, 6.966, 13.042], [1.229, 5.345, 18.06], [0.11, 1.688, 15.069], [8.844, 6.536, 15.109], [8.241, 3.427, 16.194], [2.63, 0.09, 15.982], [8.521, 8.412, 17.12], [1.194, 8.782, 18.04], [10.448, 6.65, 14.228], [3.913, 1.793, 15.458], [0.954, 5.457, 10.737], [1.181, 3.184, 14.835], [1.204, 9.82, 14.212], [9.167, 4.982, 15.934]]}, "structure_after_r2SCAN": {"cell_angstrom": [10.5, 10.5, 29.0], "elements": "O O Si Si O O O O O Si O O O Si Si Si O O Si O Si O O Si O Si O Si O O O O O O O Si Si O Si O Si Si Si O O O Si Si O Si O O O O Si O O Si O O O O O O Si O O O O O Si O Hf O O O O Hf Hf Hf O O O O O Hf O Hf O Hf O O O O Hf Hf O O Hf O O O Hf Hf Hf O O O O Hf O O Hf O O Hf Hf O O O O O O O O Hf O Hf O O O O Hf O O O Hf Hf O Hf O O Hf O O O Ga O O O Gd O O O O O O O Ga Gd Gd Ga Gd Ga", "tags": "01011100010100111110101100111011011000000010000101000001101110110101001122121222111121212111222212121112122211222112112212211112111212212221121211111111111111111111", "positions_angstrom": [[4.548, 9.423, 6.32], [9.868, 3.505, 9.388], [1.286, 8.733, 8.929], [0.245, 2.159, 9.856], [7.103, 0.17, 12.679], [3.919, 0.019, 10.426], [8.358, 1.677, 8.491], [8.595, 7.397, 7.784], [8.01, 4.345, 7.596], [3.809, 5.61, 10.035], [7.079, 8.586, 5.831], [9.899, 0.987, 10.516], [4.397, 6.359, 8.707], [4.321, 5.8, 7.211], [6.865, 9.03, 12.835], [8.414, 8.678, 15.377], [9.17, 9.003, 9.954], [5.078, 4.886, 10.781], [8.37, 6.458, 11.759], [0.946, 1.65, 8.473], [9.321, 7.579, 9.207], [2.76, 8.645, 8.242], [5.912, 1.429, 9.713], [6.088, 1.437, 13.132], [8.089, 6.135, 5.605], [7.242, 4.876, 6.251], [7.725, 7.929, 11.996], [4.267, 1.535, 9.821], [5.334, 8.816, 12.241], [6.336, 0.711, 5.349], [4.587, 0.746, 12.833], [2.58, 4.663, 9.603], [6.229, 2.314, 7.388], [5.043, 5.218, 13.354], [2.266, 2.172, 13.319], [0.662, 1.818, 6.862], [0.393, 9.435, 6.255], [3.767, 2.085, 8.322], [6.037, 2.273, 5.79], [2.039, 2.406, 6.286], [8.977, 3.139, 8.06], [6.831, 1.205, 8.389], [4.113, 9.931, 11.966], [0.237, 0.528, 5.956], [6.647, 10.227, 7.768], [4.456, 2.57, 5.65], [3.451, 2.866, 6.905], [10.191, 9.933, 10.886], [1.895, 8.942, 5.813], [2.465, 3.038, 11.953], [9.952, 2.892, 6.777], [6.951, 3.549, 5.279], [3.434, 4.455, 7.187], [9.718, 8.455, 5.661], [8.378, 7.651, 6.197], [3.658, 2.508, 10.979], [1.101, 2.87, 11.018], [3.227, 8.516, 6.668], [10.188, 9.708, 12.421], [2.304, 4.598, 12.369], [2.883, 9.184, 12.658], [3.613, 6.975, 6.34], [5.97, 1.642, 14.701], [3.015, 6.733, 10.944], [6.135, 9.835, 6.27], [8.812, 6.371, 10.15], [0.512, 7.299, 9.106], [9.868, 6.276, 12.388], [0.296, 9.447, 7.868], [5.799, 5.492, 6.645], [5.893, 4.527, 12.19], [1.193, 9.57, 10.279], [1.314, -0.342, 21.746], [5.149, 8.412, 21.267], [9.044, 6.759, 19.213], [-0.055, -0.338, 23.219], [1.066, 6.668, 19.632], [9.151, 1.408, 22.846], [1.313, 6.658, 21.745], [9.151, 8.407, 22.849], [6.204, 2.888, 12.349], [8.157, -0.219, 15.818], [3.799, 3.157, 19.34], [7.092, 8.547, 14.382], [5.194, 6.661, 23.225], [7.495, 6.626, 17.948], [8.006, -0.342, 23.274], [4.921, 4.898, 19.148], [2.426, 1.408, 21.462], [10.196, 4.908, 19.132], [3.554, 5.009, 17.625], [6.403, 1.39, 17.706], [-0.054, 6.661, 23.22], [8.005, 3.159, 23.273], [3.898, 8.407, 22.85], [6.562, 6.658, 21.751], [9.042, 3.189, 19.35], [-0.102, 4.914, 21.262], [2.37, -0.377, 17.722], [7.674, 1.409, 21.463], [3.783, 6.653, 19.511], [9.031, 9.98, 19.131], [7.582, 3.145, 17.954], [1.313, 3.158, 21.745], [4.86, 8.431, 19.172], [8.005, 6.658, 23.276], [5.194, -0.34, 23.224], [7.674, 4.909, 21.462], [3.522, 8.292, 17.608], [4.932, 1.419, 19.13], [7.676, 8.408, 21.463], [5.194, 3.16, 23.225], [3.898, 4.908, 22.851], [0.031, 4.476, 14.615], [1.039, 3.177, 19.579], [3.899, 1.407, 22.852], [7.49, -0.364, 17.894], [6.318, 6.638, 19.603], [-0.101, 8.413, 21.262], [5.148, 4.913, 21.268], [6.356, 4.904, 17.674], [-0.055, 3.16, 23.218], [2.753, 3.159, 23.273], [2.401, 3.122, 15.83], [1.155, 1.404, 17.733], [10.277, 1.401, 19.144], [6.303, 3.164, 19.598], [6.563, -0.343, 21.752], [6.295, -0.323, 19.616], [8.907, 1.434, 17.607], [1.571, 7.161, 14.155], [2.754, -0.342, 23.274], [2.393, 6.647, 18.056], [-0.102, 1.413, 21.26], [2.427, 8.409, 21.459], [1.041, -0.364, 19.598], [9.15, 4.908, 22.847], [6.562, 3.159, 21.751], [5.147, 1.414, 21.267], [2.361, 3.219, 17.862], [3.7, 1.473, 17.462], [2.753, 6.658, 23.272], [10.3, 8.415, 19.178], [2.426, 4.909, 21.461], [9.846, 8.444, 14.705], [7.383, 5.224, 12.036], [8.969, 1.436, 15.688], [3.784, -0.307, 19.247], [8.833, 4.928, 17.507], [6.28, 8.417, 17.753], [3.412, 6.701, 13.072], [1.061, 4.953, 17.692], [0.02, 1.384, 14.776], [8.633, 6.287, 15.014], [8.066, 3.055, 15.813], [2.544, -0.229, 15.716], [8.495, 8.175, 16.954], [1.031, 8.392, 17.627], [10.33, 6.563, 14.211], [3.818, 1.508, 15.2], [0.931, 5.382, 10.705], [1.036, 2.935, 14.622], [1.137, 9.58, 14.062], [8.965, 4.622, 15.599]]}, "run_times": ["melt and quench of 2 cells with the learned potential PET-MAD, 64 runs (164 atoms): 2,057 to 6,006 s each on 4 vCPUs (AMD EPYC, Intel Xeon).", "r²SCAN relaxation in VASP, 128 runs (164 atoms): 803 to 10,857 s each on 16 vCPUs (AMD EPYC, Intel Xeon).", "HSE06 single point in VASP, 4 runs (164 atoms): 1,574 to 2,315 s each on 16 vCPUs (AMD EPYC, Intel Xeon)."]}